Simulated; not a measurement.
{"material": "KSbO₃/PbSnO₃ on LaScO₃(001)", "family": "junctions of perovskite oxides", "design": {"substrate": "LaScO3", "face": "001", "first": "KSbO3", "second": "PbSnO3"}, "method": "PAW at 520 eV. Each layer is relaxed in r²SCAN as a strained bulk crystal. Its band edges are those of a dielectric-dependent hybrid, which is PBE0 with its share of exact exchange set once to the inverse of the layer's electronic permittivity in r²SCAN. r²SCAN adds the shifts from a finer k-mesh and from spin–orbit coupling. The potentials at the atoms of an r²SCAN superlattice line up the two layers, whose middles are held while the interfaces relax, and the barriers are the mean of its two interfaces'.", "check_against_measurements": {"summary": "The barrier for holes was compared with five measured junctions (Schafranek et al., 2011; Treske et al., 2015; Baniecki et al., 2017; Kim et al., 2019; Hoffmann et al., 2026), which are too few for a verdict. Two of the five are photoemission values that their authors think 0.3 and 0.4 eV too small, and two more junctions were left out since laboratories disagree. Its mean error was 0.58 eV in a value, more than the measured values' mean size of 0.34 eV, and 0.43 eV in a change between two junctions, which beats predicting no change (0.73 eV) only through one of the five. Two barriers calculated as 1.1 eV were measured as 0.16 and 0.30 eV, and one calculated as −0.54 eV as 0.15 eV. HSE06, which hadn't been chosen beforehand, did better on the same five, with 0.37 eV in a value and 0.16 eV in a change. The barrier for electrons did worse than predicting no change, with a mean error of 1.2 eV on six junctions, whose values were derived from valence offsets and gaps, or from tunnelling fits that their authors call underestimates (Kim et al., 2017 and 2019; Cho et al., 2021). Alloys and the gaps are unchecked.", "properties": {"barrier for holes": {"bar": "missed, with too few cases, an error in a change of 0.43 eV, against a bar of 0.35 and 0.73 for predicting no change, and an error in a value of 0.58 eV, against a bar of 0.17", "least_change_taken_as_resolved": "0.75 eV"}}, "failed": {"barrier for electrons": "an error in a change of 0.83 eV, against a bar of 0.13 and 0.27 for predicting no change"}}, "no_result": "A layer has next to no gap in r²SCAN, so it has no permittivity to set the hybrid by.", "run_times": ["r²SCAN relaxation of a strained layer in the DFT code, 4 runs (20 atoms): 33 to 56 s each on 16 vCPUs (AMD EPYC, Intel Xeon).", "r²SCAN bands and permittivity of a strained layer in the DFT code, with no result: 7 s on 16 vCPUs (AMD EPYC).", "r²SCAN bands and permittivity of a strained layer in the DFT code (20 atoms): 98 s on 16 vCPUs (Intel Xeon).", "r²SCAN relaxation of the superlattice (120 atoms): 387 s on 16 vCPUs (Intel Xeon)."]}